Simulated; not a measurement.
{"formula": "Au6Sn12Ge", "space_group": "R-3", "property": "electric field gradients and quadrupole couplings", "method": {"name": "r²SCAN", "program": "dft", "known_error": "These runs use's own PAW data, which differ from the ground state's."}, "notes": ["The gradients are for atoms at rest. Vzz is the tensor's principal value of largest size. A coupling is the size of eQVzz/h, for the isotope's tabulated quadrupole moment Q (Stone, IAEA, INDC(NDS)-0833, 2021). A site's number counts its element's sites in the structure's order.", "Spin–orbit coupling is left out, which can move the gradients at and beside Au and Sn. In our tests it moved some heavy elements' by next to nothing, and Bi's in Bi₂Se₃ by over half.", "The remaining notes are on the crystal's structure and ground state.", "r²SCAN puts grey tin, the reference for Sn, about 0.1 eV per atom too far below white tin, the metal (against the real difference in Mehl et al., arXiv:2010.07168). So a metal's formation energy can be about 0.1 eV too high for each Sn atom, as our fit to measured intermetallics also finds, with a wide scatter. That changes its energy above the hull only where elemental Sn is a competing phase."], "caution": "Some of these results are doubtful; see the notes after them.", "structure": {"cell": {"a": 12.28, "c": 11.513}, "sites": [["Au", "18f", 0.0511, 0.2561, 0.6525], ["Sn", "18f", 0.0426, 0.2246, 0.4033], ["Sn", "18f", 0.0473, 0.2263, 0.8934], ["Ge", "3a", 0, 0, 0]], "relaxed_in": "r²SCAN", "starting_structure": "a calculated one from the Alexandria database"}, "values": {"sites": {"Au": {"Vzz_1e21_V_per_m2": -2.21, "asymmetry": 0.64, "Vzz_axis": "at 67° to its shortest bond (to Sn)", "isotope": "197Au", "quadrupole_coupling_size_MHz": 29.2, "highest_NQR_line_MHz": 15.6}, "Sn1": {"Vzz_1e21_V_per_m2": -5.8, "asymmetry": 0.89}, "Sn2": {"Vzz_1e21_V_per_m2": 6.38, "asymmetry": 0.87}, "Ge": {"Vzz_1e21_V_per_m2": 0.44, "asymmetry": 0.0, "isotope": "73Ge", "quadrupole_coupling_size_MHz": 2.1, "highest_NQR_line_MHz": 0.349}}}, "ground_state": {"method": "r²SCAN", "program": "dft", "energy_above_hull_meV_per_atom": 72, "magnetic_order": "none"}, "notes_on_the_results": {"notes": ["At Au, a coarser mesh of k-points changes the gradient by 15%.", "By Löwdin's projections in the DFT code, Au's d orbitals hold 9.58 electrons, and dxy + dx²−y² − (dxz + dyz)/2 − dz² is +0.01, with z along the axis of Vzz. These counts move charge from anions to cations, so they compare only between sites with like neighbours, and to about 0.03 electron. A positive imbalance makes Vzz more positive, but uneven p orbitals, which aren't counted, often outweigh it.", "The gradient at Au is less sure than the known error says. Those of linear gold(I) were 11 to 38% too small, and those of square-planar gold(III) up to 1.9 mm/s off, most of all where the measured one is near zero.", "At Sn1, Sn2 and Ge, a coarser mesh of k-points may change the gradient by up to a quarter, or by 0.04 × 10²¹ V/m² where it is small.", "Where the asymmetry is near 1, Vzz's sign and axis say little."]}, "run_times": {"this_property": ["r²SCAN single point with electric field gradients (19 atoms, 432 k-points): 70 s on 16 vCPUs (Intel Xeon).", "r²SCAN single point with electric field gradients on a coarser k-mesh as a check (19 atoms, 176 k-points): 99 s on 4 vCPUs (Intel Xeon).", "r²SCAN single point (19 atoms, 176 k-points): 42 s on 16 vCPUs (Intel Xeon).", "Together these used 36 vCPU-minutes."]}}